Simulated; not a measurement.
{"formula": "Sm2Hf2O5S2", "space_group": "I4/mmm", "property": "refractive index and optical absorption", "method": {"name": "r²SCAN by independent particles, moved to HSE06's gap, without excitons, local fields, phonons or spin–orbit coupling", "program": "our DFT code", "known_error": "We have no test with 4f electrons held in the core, and in our tests on 54 other crystals with direct gaps over 1.2 eV, it missed the refractive index measured below the gap by 3% on average."}, "notes": ["The 4f electrons of Sm are held in the core, so every transition from or to them is missing, and the real crystal can absorb light below these onsets.", "The onsets share the error of HSE06's gap. In our tests on six semiconductors with 4f electrons in the core, HSE06's gap was narrower than the measured one, mostly an edge of absorption, by 0.35 eV on average and by up to 0.6.", "Coordinates of k are in the reciprocal axes of the conventional cell.", "The remaining notes are on the crystal's structure and ground state.", "Sm is calculated as trivalent, with its 4f electrons held in the core, so their moment and levels are left out. Its PAW file is pslibrary's, regenerated with an added f projector that was set by agreement with VASP.", "Sm's empty 4f level may really lie below the conduction band, and narrow the gap.", "The gap in r²SCAN is usually too narrow, unless a real 4f level lies inside it.", "The ground state's values with spin–orbit coupling are our DFT code's without it, plus the changes that VASP finds in r²SCAN, since our DFT code can't add it with our PAW files that hold 4f electrons in the core."], "caution": "Some of these results are doubtful; see the notes after them.", "values": {"refractive_index_at_long_wavelengths": 2.19, "electronic_permittivity": 4.79, "refractive_index_at_589_nm": 2.26, "refractive_index_at_589_nm_by_polarisation": {"across c": 2.26, "along c": 2.25}, "birefringence_at_long_wavelengths": 0.006, "birefringence_at_589_nm": 0.013, "abbe_number": 25, "onset_of_direct_absorption_at_1_per_μm_eV": 3.77, "onset_above_band_gap_eV": 0.37, "onset_of_direct_absorption_at_10_per_μm_eV": 4.95, "direct_absorption_at_589_nm_per_μm": 0, "efficiency_of_an_ideal_solar_cell_0.5_μm_thick_by_direct_absorption_percent": 0.3}, "structure": {"cell": {"a": 3.953, "c": 23.816}, "sites": [["Sm", "4e", 0, 0, 0.3288], ["Hf", "4e", 0, 0, 0.0814], ["O", "2a", 0, 0, 0], ["O", "8g", 0, 0.5, 0.1051], ["S", "4e", 0, 0, 0.2061]], "relaxed_in": "r²SCAN", "starting_structure": "a calculated one from the Open Quantum Materials Database"}, "ground_state": {"method": "r²SCAN", "program": "our DFT code", "energy_above_hull_meV_per_atom": 0, "magnetic_order_without_4f_moments": "none"}, "notes_on_the_results": {"notes": ["Every transition is moved up by 0.54 eV, which makes the least direct gap 3.41 eV, as in HSE06. That is also its band gap.", "The transition across r²SCAN's least direct gap, at the zone-boundary point k = (0, 0, 1), is forbidden or nearly so: its Kane energy 2|p|²/m is under 0.01 eV. The first transition at that point whose mean Kane energy is 1 eV or more lies 0.39 eV higher.", "Direct absorption that is under 1 per μm, but can still matter in a thick piece, begins at the least direct gap of 3.41 eV.", "Some polarisation reaches 1 per μm at 3.76 eV, and at 4.69 eV all of them do, a spread of 0.94 eV. By axis, it is first reached at 3.76 eV across c and 4.69 eV along c.", "Up to 10 eV, the mean ε₂, smoothed by 0.1 eV, has peaks of 9.1 at 6.5 eV and 9.1 at 7.3 eV.", "Spin–orbit coupling, which is left out, narrows the least direct gap by an estimated 0.08 eV, and may move the onsets by as much."]}, "run_times": {"this_property": ["Our DFT code, HSE06 single point with band energies (11 atoms, 49 k-points, bands at 1 k-point): 45 s on 16 vCPUs (Intel Xeon).", "Our DFT code, r²SCAN single point with independent-particle optics (11 atoms, 100 k-points, 50-point k-mesh for the optics, 116 bands, k·p interpolation between the k-points): 57 s on 4 vCPUs (Intel Xeon).", "Our DFT code, r²SCAN single point with independent-particle optics (11 atoms, 100 k-points, 1 k-point for the optics, 40 empty bands): 15 s on 4 vCPUs (Intel Xeon).", "Together these used 17 vCPU-minutes."]}}